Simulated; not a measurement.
{"material": "amorphous SiO₂/largely crystalline HfO₂ with an oxide layer of C, at 10.9×10¹⁴ cations/cm²", "family": "thinner and thicker dipole layers between amorphous silica and largely crystalline hafnia", "design": {"dopant": "C", "codopant": null, "share": 50, "cations": 12}, "added_cations_1e14_per_cm2": {"C": 10.88}, "method": "Learned potentials made this structure. NEP89 quenched the two films, and PET-MAD relaxed them, and then, with every mass set to 25 u, melted the middle of the stack at 5000 K, held it at 3200 K for 4.5 ps, cooled it to 1400 K in 9 ps and then to 100 K, and relaxed it. r²SCAN at 500 eV (PAW, Γ point, dipole correction) then relaxed it for up to 12 steps, towards 0.12 eV/Å. Atoms tagged 0 stayed where the potentials put them, and those tagged 2 moved as one body. The undoped stacks' and crystalline oxides' values were calculated beforehand in the DFT code, with the same PAW files. A threshold shift is the vacuum step of a blank, which is the same stack with a layer of HfO₂, less this stack's. In trials with C alone, at eight cations a cell, no chain of bonds joined the silica to the hafnia in 12 of 16 cells. The shift of such a cell is that of two separate faces with the oxide between them, and not of a bonded gate stack. About half of the carbon was free CO₂. The blank's layer has as many cations as this one. What HSE06 adds to the blank is taken from a blank with eight. No cell was tested for whether bonds still join the silica to the hafnia.", "check_against_measurements": "At this dose the method failed its check. With La, Al and Y, mean shifts from the blank were 0.37 V off, where predicting no shift gives 0.29, though the three came out in the measured order. From the stack with no layer, which wasn't the check's zero, they were 0.20 V off. The measured values were interpolated or scaled from other doses, and the other elements and quantities are unchecked at this one. No measured shift was compared for C.", "limits": "There is no silicon channel, gate metal or fixed charge, and the layer was put at the interface by hand. The potentials have no explicit long-range electrostatics. PET-MAD's energies favour large dipoles more than r²SCAN's do, so it probably exaggerates differences between layers. The slab's free faces can set its gap. The melt's height is fixed by an assumed volume for each oxide, which the added thickness mostly repeats.", "note": "This is one small glass. Its step scatters from glass to glass by 0.6 to 1.2 V, depending on the layer, so only the mean of many is a prediction. A state's shares are as the DFT code divides it among the atoms, and another division would give other shares.", "zero_of_the_shifts": "The blank only adds HfO₂ to HfO₂, which should shift nothing, yet its vacuum step lies 0.41 ± 0.05 V from that of the stack with no layer, for an unknown cause. So the zero of these shifts is unsure by about that much, and those from the blank were mostly more negative than the measured ones.", "left_out_of_the_mean_because": "the gap was under 0.2 eV", "r2SCAN": {"vacuum_step_hafnia_less_silica_eV": 2.052, "slab_gap_eV": 0.193, "highest_filled_state_shares": {"O": 0.96, "Si": 0.0, "Hf": 0.04, "C": 0.0}, "lowest_empty_state_shares": {"O": 0.39, "Si": 0.05, "Hf": 0.0, "C": 0.56}, "threshold_shift_V": -3.149, "largest_force_left_eV_per_angstrom": 1.141, "dopants": {"C": {"effective_coordination_number": 2.06, "oxygen_bond_angstrom": 1.177, "share_of_its_oxygens_on_Si": 0.04, "share_of_its_oxygens_on_Hf": 0.16}}, "Si_O_Si_bridges": 46, "oxygens_on_one_Si": 3, "O_O_bonds": 1}, "structure_from_the_learned_potentials": {"cell_angstrom": [10.5, 10.5, 33.0], "elements": "O O Si O Si Si Si O O O O Si O O O O O O O Si O Si O Si O Si Si O O Si O Si O O O O O Si O O Si O Si Si O O Si O O O O Si Si O O O Si O Si O O O O O O O O Si O Si Si O O O O O Hf O O Hf Hf Hf O O Hf O O O O O Hf O O Hf Hf Hf Hf O O O O O Hf O Hf O O O Hf O O O O O O O Hf Hf Hf Hf Hf O Hf Hf O O O O O O Hf O O Hf O O O Hf O O Hf O O O C O O O C O O C C O O O O O C O O C O O O C O C C O C O O C O O O O O C", "tags": "101011100100100101101010100100100100001110111010000001001110011101100010112121111111211222211212121111211221211222221111112121111111211112211111111111111111111111111111111111111111", "positions_angstrom": [[3.549, 1.133, 10.234], [4.858, 1.587, 7.925], [5.126, 7.133, 9.792], [4.294, 5.002, 7.003], [0.235, 2.39, 12.075], [2.975, 0.63, 11.65], [2.664, 6.315, 14.675], [9.667, 4.363, 6.408], [8.791, 8.791, 8.551], [1.582, 1.395, 11.919], [9.619, 6.216, 8.071], [8.195, 3.984, 7.028], [4.242, 7.074, 11.21], [8.882, 0.385, 5.456], [7.023, 5.058, 6.672], [10.236, 3.138, 10.683], [2.601, 3.229, 6.192], [3.357, 9.621, 12.012], [7.762, 2.357, 10.822], [2.325, 1.642, 6.292], [1.42, 2.481, 17.21], [7.65, 1.052, 6.302], [3.362, 7.572, 13.786], [9.894, 7.629, 8.807], [5.691, 8.562, 12.742], [5.708, 5.776, 7.26], [1.197, 8.036, 6.532], [10.373, 5.91, 12.465], [0.794, 8.129, 8.129], [0.125, 5.529, 6.977], [6.293, 8.219, 10.213], [8.999, 10.402, 8.557], [2.305, 1.253, 7.896], [3.333, 7.57, 18.675], [0.942, 1.291, 5.55], [7.701, 0.554, 7.854], [5.988, 5.991, 8.848], [3.509, 1.893, 8.802], [7.493, 10.164, 11.724], [8.089, 7.484, 12.031], [3.792, 6.292, 17.796], [0.524, 9.231, 5.679], [6.936, 8.601, 11.681], [4.13, 8.144, 12.472], [0.564, 3.525, 13.191], [8.339, 3.732, 8.625], [0.944, 5.127, 13.419], [3.242, 3.494, 8.812], [4.696, 9.592, 7.368], [5.389, 7.23, 6.598], [7.774, 2.646, 6.249], [4.857, 0.524, 6.667], [4.173, 8.086, 7.276], [8.455, 5.074, 10.884], [3.883, 7.493, 8.77], [3.593, 0.827, 5.683], [8.694, 3.596, 10.215], [3.179, 6.228, 16.191], [9.212, 6.415, 11.463], [1.544, 5.079, 7.637], [6.196, 0.616, 5.769], [9.525, 1.356, 12.456], [0.988, 6.149, 14.731], [10.015, 7.282, 10.361], [0.556, 6.672, 5.911], [9.303, 0.406, 10.04], [2.615, 5.132, 13.443], [10.387, 0.167, 6.036], [2.803, 8.039, 6.415], [2.924, 4.26, 7.407], [8.444, 0.926, 11.306], [10.269, 0.291, 7.647], [5.011, 2.733, 24.314], [8.496, 0.951, 24.723], [6.067, 4.48, 25.72], [7.453, 9.663, 23.075], [1.792, 6.226, 26.697], [4.998, 6.237, 24.291], [7.941, 4.426, 21.057], [1.526, 6.405, 22.801], [6.741, 6.179, 21.166], [3.813, 0.996, 21.017], [0.508, 7.981, 23.704], [8.46, 7.983, 24.738], [9.478, 0.978, 26.475], [10.054, 2.745, 22.216], [0.654, 0.946, 23.458], [6.066, 0.98, 25.727], [8.264, 2.727, 26.821], [3.122, 7.978, 26.658], [6.955, 6.232, 25.102], [4.734, 2.64, 20.188], [3.142, 4.307, 22.881], [1.793, 9.724, 26.7], [4.017, 7.981, 24.783], [6.956, 2.729, 25.102], [1.58, 2.772, 22.924], [8.262, 6.222, 26.817], [7.841, 7.932, 21.095], [9.954, 6.248, 22.119], [5.765, 0.935, 21.77], [0.671, 4.569, 23.386], [9.479, 4.478, 26.462], [6.0, 5.427, 13.121], [6.549, 2.847, 21.188], [3.118, 0.976, 26.648], [0.041, 2.72, 25.758], [6.495, 6.078, 19.15], [6.956, 9.73, 25.105], [8.518, 4.456, 24.716], [2.512, 6.248, 24.788], [8.261, 9.724, 26.828], [0.04, 6.225, 25.761], [0.04, 9.724, 25.77], [6.065, 7.98, 25.729], [0.753, 4.473, 27.535], [4.016, 4.487, 24.74], [4.05, 0.973, 24.808], [6.369, 9.402, 21.295], [9.142, 4.485, 22.741], [3.571, 4.299, 20.68], [7.38, 7.41, 17.601], [9.478, 7.978, 26.47], [9.091, 7.983, 22.757], [3.12, 4.48, 26.647], [3.099, 8.103, 22.932], [4.612, 9.737, 20.3], [2.51, 9.749, 24.827], [7.531, 3.725, 13.479], [5.852, 0.576, 14.308], [3.237, 8.13, 20.66], [5.009, 9.726, 24.282], [0.752, 0.978, 27.544], [9.194, 1.011, 22.796], [7.405, 10.212, 19.634], [2.316, 2.696, 21.013], [9.683, 8.576, 14.533], [1.791, 2.725, 26.695], [0.751, 7.972, 27.542], [6.892, 3.174, 16.386], [1.472, 9.608, 22.843], [7.536, 6.204, 23.116], [7.512, 2.721, 23.088], [2.51, 2.717, 24.844], [9.024, 5.314, 16.004], [9.915, 9.745, 22.165], [8.412, 5.872, 15.192], [2.736, 6.101, 21.102], [6.894, 0.324, 14.76], [7.055, 1.903, 19.241], [0.07, 2.942, 19.036], [5.759, 3.129, 16.158], [1.765, 0.726, 14.943], [7.944, 0.094, 15.175], [5.371, 6.507, 17.279], [3.528, 0.791, 18.32], [4.74, 2.71, 12.924], [5.39, 0.072, 17.147], [4.12, 1.836, 12.619], [10.402, 10.267, 18.665], [0.57, 9.082, 12.747], [10.376, 8.829, 13.65], [3.194, 1.07, 22.934], [1.265, 7.96, 21.295], [9.643, 4.714, 16.775], [6.482, 6.719, 18.02], [5.269, 7.607, 21.364], [0.741, 2.711, 18.127], [6.777, 4.589, 13.31], [5.424, 4.622, 21.494], [7.606, 0.943, 19.851], [0.617, 0.783, 15.04], [3.576, 4.959, 18.685], [0.301, 9.461, 17.938], [8.285, 1.325, 20.913], [2.296, 10.058, 21.008], [4.633, 3.074, 15.884], [2.917, 0.648, 14.784], [0.725, 8.686, 17.187], [4.47, 0.421, 17.746]]}, "structure_after_r2SCAN": {"cell_angstrom": [10.5, 10.5, 33.0], "elements": "O O Si O Si Si Si O O O O Si O O O O O O O Si O Si O Si O Si Si O O Si O Si O O O O O Si O O Si O Si Si O O Si O O O O Si Si O O O Si O Si O O O O O O O O Si O Si Si O O O O O Hf O O Hf Hf Hf O O Hf O O O O O Hf O O Hf Hf Hf Hf O O O O O Hf O Hf O O O Hf O O O O O O O Hf Hf Hf Hf Hf O Hf Hf O O O O O O Hf O O Hf O O O Hf O O Hf O O O C O O O C O O C C O O O O O C O O C O O O C O C C O C O O C O O O O O C", "tags": "101011100100100101101010100100100100001110111010000001001110011101100010112121111111211222211212121111211221211222221111112121111111211112211111111111111111111111111111111111111111", "positions_angstrom": [[3.561, 1.188, 10.254], [4.858, 1.587, 7.925], [5.134, 7.122, 9.77], [4.294, 5.002, 7.003], [0.148, 2.34, 12.038], [2.88, 0.589, 11.587], [2.721, 6.148, 14.279], [9.667, 4.363, 6.408], [8.791, 8.791, 8.551], [1.471, 1.323, 11.822], [9.619, 6.216, 8.071], [8.195, 3.984, 7.028], [4.26, 7.02, 11.158], [8.882, 0.385, 5.456], [7.023, 5.058, 6.672], [10.158, 3.124, 10.669], [2.601, 3.229, 6.192], [3.272, 9.574, 11.866], [7.688, 2.335, 10.779], [2.325, 1.642, 6.292], [1.83, 3.01, 16.294], [7.65, 1.052, 6.302], [3.281, 7.547, 13.603], [9.894, 7.629, 8.807], [5.612, 8.616, 12.658], [5.708, 5.776, 7.26], [1.197, 8.036, 6.532], [10.312, 5.835, 12.326], [0.794, 8.129, 8.129], [0.125, 5.529, 6.977], [6.276, 8.232, 10.156], [8.999, 10.402, 8.557], [2.305, 1.253, 7.896], [4.03, 7.197, 17.833], [0.942, 1.291, 5.55], [7.701, 0.554, 7.854], [5.988, 5.991, 8.848], [3.509, 1.893, 8.802], [7.454, 10.14, 11.644], [8.005, 7.464, 12.012], [4.34, 5.879, 17.009], [0.524, 9.231, 5.679], [6.886, 8.601, 11.646], [4.086, 8.142, 12.356], [0.505, 3.445, 13.158], [8.339, 3.732, 8.625], [0.884, 5.05, 13.235], [3.242, 3.494, 8.812], [4.696, 9.592, 7.368], [5.389, 7.23, 6.598], [7.774, 2.646, 6.249], [4.857, 0.524, 6.667], [4.173, 8.086, 7.276], [8.342, 5.069, 10.849], [3.883, 7.493, 8.77], [3.593, 0.827, 5.683], [8.622, 3.587, 10.22], [3.495, 5.742, 15.578], [9.114, 6.401, 11.429], [1.544, 5.079, 7.637], [6.196, 0.616, 5.769], [9.433, 1.333, 12.446], [1.078, 5.996, 14.567], [9.944, 7.294, 10.358], [0.556, 6.672, 5.911], [9.294, 0.424, 10.03], [2.52, 5.115, 12.952], [10.387, 0.167, 6.036], [2.803, 8.039, 6.415], [2.924, 4.26, 7.407], [8.375, 0.916, 11.274], [10.269, 0.291, 7.647], [5.518, 2.303, 23.255], [8.976, 0.536, 23.702], [6.565, 4.048, 24.708], [8.033, 9.281, 22.037], [2.29, 5.795, 25.684], [5.501, 5.803, 23.272], [8.45, 3.997, 20.024], [1.987, 5.837, 21.964], [7.312, 5.76, 20.148], [4.287, 0.537, 20.061], [1.047, 7.553, 22.611], [8.957, 7.561, 23.713], [9.976, 0.546, 25.462], [10.557, 2.282, 21.204], [1.117, 0.52, 22.55], [6.564, 0.548, 24.715], [8.762, 2.296, 25.809], [3.62, 7.546, 25.646], [7.453, 5.801, 24.089], [5.189, 2.211, 19.227], [3.573, 3.998, 21.846], [2.291, 9.292, 25.688], [4.54, 7.544, 23.789], [7.454, 2.297, 24.09], [2.035, 2.312, 21.979], [8.76, 5.79, 25.805], [8.419, 7.523, 20.062], [10.484, 5.785, 21.168], [6.233, 0.526, 20.782], [1.111, 4.071, 22.523], [9.977, 4.047, 25.449], [5.828, 5.498, 13.113], [7.054, 2.425, 20.194], [3.616, 0.544, 25.635], [0.539, 2.288, 24.746], [6.931, 5.807, 18.17], [7.454, 9.298, 24.093], [8.986, 4.023, 23.71], [3.024, 5.804, 23.796], [8.759, 9.292, 25.815], [0.538, 5.794, 24.749], [0.538, 9.292, 24.758], [6.563, 7.548, 24.716], [1.251, 4.041, 26.522], [4.541, 4.048, 23.769], [4.579, 0.547, 23.823], [6.966, 9.021, 20.272], [9.624, 4.014, 21.753], [4.082, 3.81, 19.784], [7.789, 7.066, 16.537], [9.976, 7.546, 25.458], [9.606, 7.544, 21.761], [3.618, 4.048, 25.634], [3.527, 7.59, 21.889], [5.164, 9.35, 19.275], [3.047, 9.298, 23.825], [7.101, 3.568, 13.342], [6.345, 0.811, 14.03], [3.962, 7.76, 19.789], [5.524, 9.282, 23.231], [1.25, 0.546, 26.531], [9.679, 0.535, 21.784], [7.869, 9.819, 18.523], [2.813, 2.21, 20.072], [9.455, 8.469, 14.655], [2.289, 2.293, 25.682], [1.249, 7.541, 26.53], [6.925, 3.306, 16.303], [1.998, 9.259, 21.986], [8.053, 5.78, 22.086], [8.024, 2.314, 22.052], [3.048, 2.298, 23.83], [9.169, 5.1, 15.61], [10.519, 9.291, 21.121], [8.79, 5.384, 14.53], [2.964, 5.683, 20.1], [7.242, 0.6, 14.753], [7.549, 1.524, 18.234], [0.825, 3.438, 18.349], [5.845, 2.916, 16.151], [1.6, 0.639, 14.879], [8.15, 0.406, 15.437], [5.819, 6.051, 16.298], [3.61, 0.275, 17.538], [4.325, 2.696, 13.255], [5.22, -0.791, 16.235], [3.879, 1.792, 12.78], [10.858, 10.208, 18.104], [0.563, 8.989, 13.06], [10.262, 8.724, 13.872], [3.64, 0.567, 21.952], [2.055, 6.781, 19.682], [9.595, 4.734, 16.628], [6.918, 6.37, 17.011], [5.882, 7.254, 20.485], [1.324, 3.224, 17.328], [6.483, 4.55, 13.25], [5.94, 4.22, 20.486], [8.079, 0.534, 18.815], [0.48, 0.744, 15.131], [4.123, 4.546, 17.88], [0.872, 9.43, 17.418], [8.745, 0.834, 19.904], [2.783, 9.44, 20.108], [4.781, 2.501, 15.916], [2.722, 0.513, 14.576], [1.394, 8.7, 16.675], [4.43, -0.283, 16.907]]}, "run_times": ["melt and quench of 2 cells with the learned potential PET-MAD, 64 runs (180 atoms): 2,877 to 6,051 s each on 4 vCPUs (AMD EPYC, Intel Xeon).", "r²SCAN relaxation, 117 runs (180 atoms): 285 to 1,718 s each on 16 vCPUs (AMD EPYC, Intel Xeon).", "HSE06 single point, 3 runs (180 atoms): 545 to 676 s each on 16 vCPUs (AMD EPYC).", "r²SCAN relaxation, 4 runs (180 atoms): 902 to 1,943 s each on 16 vCPUs (AMD EPYC, Intel Xeon)."]}